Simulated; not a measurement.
{"formula": "MgRh2RuO6", "space_group": "R3", "property": "effective masses", "method": {"name": "r²SCAN without spin–orbit coupling or phonons, as the bare bands' conductivity masses, averaged over each edge's carriers at 300 K", "program": "The DFT code and BoltzTraP2 26.3.1", "known_error": "We have no test on magnets or on bands as narrow as its holes', whose masses depend strongly on the functional, and whose real carriers often hop as small polarons."}, "notes": ["A carrier's mass is the harmonic mean over directions.", "The distance to the next band is the least at one k-point, among the states within 0.1 eV of the edge.", "The masses are averaged over magnetic domains.", "A density-of-states mass is that of one band with both spins which would hold as many carriers.", "The moments are held in their order, which a real crystal may have lost at 300 K. Another order, even of nearly the same energy, can halve or double a heavy mass.", "Coordinates of k are in the reciprocal axes of the conventional cell.", "The remaining notes are on the crystal's structure and ground state.", "r²SCAN can choose the wrong magnetic order, or give one to a crystal that really has none."], "caution": "Some of these results are doubtful; see the notes after them.", "structure": {"cell": {"a": 5.099, "c": 13.978}, "sites": [["Mg", "3a", 0, 0, 0], ["Rh", "3a", 0, 0, 0.1978], ["Rh", "3a", 0, 0, 0.7021], ["Ru", "3a", 0, 0, 0.5087], ["O", "9b", 0.0007, 0.698, 0.6024], ["O", "9b", 0.0069, 0.3148, 0.1047]], "relaxed_in": "r²SCAN", "starting_structure": "a calculated one from the Alexandria database"}, "values": {"electron_mass_mₑ": 2.9, "electron_masses_by_direction_mₑ": {"in the ab plane": 3.5, "along c": 2.1}, "electron_density_of_states_mass_mₑ": 2.6, "effective_density_of_conduction_states_at_300_K_per_cm3": 1e+20, "conduction_bottom_at": "near k = (0.11, −0.05, 1.42)", "distance_to_the_next_conduction_band_of_its_spin_eV": 0.31, "distance_to_the_conduction_bottom_of_the_other_spin_eV": 0.98, "hole_mass_mₑ": 4.8, "hole_masses_by_direction_mₑ": {"in the ab plane": 7.6, "along c": 2.7}, "hole_density_of_states_mass_mₑ": 5.5, "effective_density_of_valence_states_at_300_K_per_cm3": 3.2e+20, "valence_top_at": "Γ", "distance_to_the_next_valence_band_of_its_spin_eV": 0.51, "distance_to_the_valence_top_of_the_other_spin_eV": 0.28}, "ground_state": {"method": "r²SCAN", "program": "dft", "energy_above_hull_meV_per_atom": 40, "magnetic_order": "ferromagnetic"}, "notes_on_the_results": {"notes": ["The conduction band comes within 0.02 eV of its bottom at the zone-boundary point k = (0, 0, 1.5) too.", "HSE06 puts the conduction bottom at zone-boundary point k = (0, 0, 1.5), so the electrons' masses may differ from these.", "HSE06 puts the valence top near k = (0.45, −0.06, 0.15), so the holes' masses may differ from these.", "The gap of these bands, 0.20 eV, is well under HSE06's, 1.64, but HSE06 can overstate the gaps of such compounds, so either may be the nearer.", "The real crystal may be a metal, without these band edges.", "The remaining notes are on the crystal's structure and ground state.", "A distortion to a lower symmetry strains the crystal by up to 1.1% and shifts atoms by up to 0.04 Å, which is averaged out in the structure that is given.", "Without a U, the gap in r²SCAN of a compound with moments on an open d shell can be several times too narrow.", "The ground state leaves out spin–orbit coupling, which is strong on Ru, and can change or remove the moments, and with them the order and any gap."]}, "run_times": {"this_property": ["r²SCAN single point with band energies, 6 runs (10 atoms, 392 k-points, spin-polarised): from 21 s (bands at 188 k-points) to 37 s (bands at 320 k-points) on 16 vCPUs (AMD EPYC), summing to 3.1 min.", "BoltzTraP2, band interpolation and Boltzmann transport (10 atoms, 4 bands, 714 irreducible k-points): 19 s on 4 vCPUs (AMD EPYC).", "Together these used 51 vCPU-minutes."]}}